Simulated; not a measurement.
{"formula": "Cs3LaNp2Te6", "space_group": "C2/m", "property": "band gap", "method": {"name": "HSE06, without phonons or spin–orbit coupling", "program": "dft", "known_error": "We have no test on such magnets, and in our tests on four magnetic dioxides of actinides HSE06 missed the measured gap by 0.3 eV on average."}, "notes": ["Whether the gap is direct is judged in the zone of the magnetic cell, which is twice as large as the crystal's primitive cell and folds its bands.", "Spin–orbit coupling, which is left out, splits a partly filled f shell, and may change this gap markedly.", "The remaining notes are on the crystal's structure and ground state.", "A partly filled 5f shell has several states in r²SCAN, and a calculation can end in one that is up to 0.1 eV per atom above the lowest, with another gap and another ranking of the magnetic orders.", "The ground state's moments on neptunium are the spins alone, without the orbital moments that spin–orbit coupling brings. The real moments on neptunium, and their order, may be quite different, or they may vanish.", "r²SCAN+rVV10 can choose the wrong magnetic order, or give one to a crystal that really has none."], "caution": "The crystal's structure or ground state is in some doubt; see the notes after the results.", "structure": {"cell": {"a": 8.066, "b": 13.998, "c": 9.265, "beta": 106.98}, "sites": [["Cs", "2a", 0, 0, 0], ["Cs", "4g", 0, 0.3352, 0], ["La", "2d", 0, 0.5, 0.5], ["Np", "4h", 0, 0.1668, 0.5], ["Te", "4i", 0.2265, 0, 0.6958], ["Te", "8j", 0.2349, 0.3309, 0.6969]], "relaxed_in": "r²SCAN+rVV10", "starting_structure": "a calculated one from the Alexandria database"}, "values": {"band_gap_eV": 1.78, "gap_type": "indirect", "least_direct_gap_eV": 1.9, "band_gap_with_spin_orbit_eV": null}, "ground_state": {"method": "r²SCAN+rVV10", "program": "dft", "energy_above_hull_meV_per_atom": 0, "band_gap_eV": 1.2, "band_gap_with_spin_orbit_eV": 0.86, "magnetic_order": "antiferromagnetic"}, "notes_on_the_results": {"notes": ["HSE06 with spin–orbit coupling isn't set up here for magnets. The change that the coupling makes in r²SCAN+rVV10 would leave a gap of 1.44 eV, but what it does to this partly filled shell there needn't hold in HSE06.", "The remaining notes are on the crystal's structure and ground state.", "In its magnetic order, a distortion strains the crystal by up to 0.2%, which is averaged out in the structure that is given.", "The ground state's band edges weren't searched for again with spin–orbit coupling, so its gap with that may be too wide."]}, "run_times": {"this_property": ["HSE06 single point with band energies, with its SCF unconverged, 2 runs (24 atoms, 6 k-points, bands at 6 k-points, spin-polarised): 5.2 to 6.1 min each on 32 vCPUs (Intel Xeon).", "PBEsol+U single point, 2 runs (24 atoms, 4 k-points, spin-polarised): 23 s to 8.4 min each on 4 vCPUs.", "PBEsol+U search for the lowest filling of the orbitals (24 atoms, 4 k-points, spin-polarised, light settings): 24 min on 4 vCPUs (Intel Xeon).", "HSE06 single point with band energies (24 atoms, 6 k-points, bands at 6 k-points, spin-polarised): 20 min on 32 vCPUs (Intel Xeon).", "Together these used 19 vCPU-hours."]}}